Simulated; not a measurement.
{"formula": "Sc5AgGa4", "space_group": "P4/mmm", "property": "electric field gradients and quadrupole couplings", "method": {"name": "r²SCAN", "program": "dft", "known_error": "In our tests on 74 crystals, 83 quadrupole couplings of various elements lay typically 10% from the measured ones, and within 25% four times in five, though small ones can be far off."}, "notes": ["The gradients are for atoms at rest. Vzz is the tensor's principal value of largest size. A coupling is the size of eQVzz/h, for the isotope's tabulated quadrupole moment Q (Stone, IAEA, INDC(NDS)-0833, 2021). A site's number counts its element's sites in the structure's order."], "caution": "Some of these results are doubtful; see the notes after them.", "values": {"sites": {"Sc1": {"Vzz_1e21_V_per_m2": -0.02}, "Sc2": {"Vzz_1e21_V_per_m2": -0.12, "asymmetry": 0.0, "isotope": "45Sc", "quadrupole_coupling_size_MHz": 0.659, "highest_NQR_line_MHz": 0.141}, "Sc3": {"Vzz_1e21_V_per_m2": -0.33, "asymmetry": 0.0, "isotope": "45Sc", "quadrupole_coupling_size_MHz": 1.77, "highest_NQR_line_MHz": 0.38}, "Ag": {"Vzz_1e21_V_per_m2": 0.91, "asymmetry": 0.0}, "Ga1": {"Vzz_1e21_V_per_m2": 0.16, "asymmetry": 0.0, "Vzz_axis": "along c", "isotope": "69Ga", "quadrupole_coupling_size_MHz": 0.676, "highest_NQR_line_MHz": 0.338}, "Ga2": {"Vzz_1e21_V_per_m2": -1.62, "asymmetry": 0.0, "Vzz_axis": "along c", "isotope": "69Ga", "quadrupole_coupling_size_MHz": 6.72, "highest_NQR_line_MHz": 3.36}}}, "structure": {"cell": {"a": 3.351, "c": 16.838}, "sites": [["Sc", "1a", 0, 0, 0], ["Sc", "2g", 0, 0, 0.1974], ["Sc", "2g", 0, 0, 0.3953], ["Ag", "1d", 0.5, 0.5, 0.5], ["Ga", "2h", 0.5, 0.5, 0.0986], ["Ga", "2h", 0.5, 0.5, 0.2978]], "relaxed_in": "r²SCAN", "starting_structure": "a calculated one, made by putting other elements into a structure from the Materials Project or the Crystallography Open Database and relaxing it with the learned potential PET-OMat"}, "ground_state": {"method": "r²SCAN", "program": "dft", "energy_above_hull_meV_per_atom": 48, "magnetic_order": "none"}, "notes_on_the_results": {"notes": ["By Löwdin's projections, Ga1's p orbital along the axis of Vzz holds 0.83 electrons, and the two across it 0.83 each on average; Ga2's p orbital along the axis of Vzz holds 0.94 electrons, and the two across it 0.84 each on average. These counts move charge from anions to cations, so they compare only between sites with like neighbours, and to about 0.03 electron. In our tests an imbalance of under 0.2 electron followed the gradient poorly.", "At Sc1, Sc2, Sc3 and Ag, a coarser mesh of k-points may change the gradient by up to a quarter, or by 0.04 × 10²¹ V/m² where it is small.", "At Sc1 the asymmetry comes out as 0.00, and 45Sc's coupling and highest NQR line as 0.118 and 0.025 MHz. Only Vzz is given as a value, and it shows only that the gradient is near zero, since in a metal so small a one may be mostly the k-mesh's noise."]}, "run_times": {"this_property": ["r²SCAN single point with electric field gradients (10 atoms, 2,166 k-points): 17 s on 16 vCPUs (AMD EPYC).", "r²SCAN single point with electric field gradients (10 atoms, 968 k-points): 38 s on 4 vCPUs (AMD EPYC).", "r²SCAN single point (10 atoms, 484 k-points): 23 s on 4 vCPUs (AMD EPYC).", "Together these used 8.6 vCPU-minutes."]}}